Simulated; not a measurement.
{"formula": "Ti8C5", "space_group": "R-3m", "property": "surface energy and work function", "of": {"face": "(0 0 0 1)", "termination": "half a plane of C, with 4 Ti at 1.31 Å beneath it as cut"}, "method": {"name": "r²SCAN on a slab", "program": "dft", "known_error": "In our r²SCAN tests, work functions were 0.2 eV too low on average and up to 0.7 (37 faces of 16 crystals), and five elements' mean surface energies within 21% of measurement; compounds' are untested."}, "notes": ["The surface stress is rough: in our test on one face of a metal, it went from 0.8 to 1.9 N/m with the mesh and the thickness.", "The cut leaves half of one plane on each side, and a face that ends in a whole plane can have very different values.", "The cut breaks 37.0 Ti–Ti (3.12 to 3.19 Å) and 9.2 Ti–C (2.16 Å) bonds per nm², for the two new faces together.", "The slab is bare and stoichiometric. A learned potential (PET-OMat) chose its cut and starting positions, from which r²SCAN relaxed it. A reconstruction may have been missed, and no other thickness was tried."], "caution": "The crystal's structure or ground state is in some doubt; see the notes after the results.", "values": {"surface_energy_J_per_m2": 2.57, "work_function_eV": 4.77, "tensile_surface_stress_averaged_over_directions_N_per_m": 0.3, "outer_atoms_move_out_from_slab_middle_A": {"C": -0.23}}, "structure": {"cell": {"a": 6.121, "c": 14.852}, "sites": [["Ti", "6c", 0, 0, 0.2442], ["Ti", "18h", 0.162, 0.838, 0.0877], ["C", "3a", 0, 0, 0], ["C", "3b", 0, 0, 0.5], ["C", "9d", 0.5, 0, 0.5]], "relaxed_in": "r²SCAN", "starting_structure": "a calculated one from the Materials Project", "slab": {"atoms": 78, "thickness_A": 14.9, "surface_cell": {"a": 6.12, "b": 10.6, "gamma": 90.0}}}, "ground_state": {"method": "r²SCAN", "program": "dft", "energy_above_hull_meV_per_atom": 21, "magnetic_order": "none"}, "notes_on_the_results": {"notes": ["Another cut of this face gives 2.59 J/m², as the mean of its two sides.", "The remaining notes are on the crystal's structure and ground state.", "Learned potentials relaxed some other structures of this formula and put them higher, and DFT didn't calculate them, so one may still be lower."]}, "run_times": {"this_property": ["The learned potential PET-OMat, first guess at the structure, which DFT may not use (13 atoms): 8 s on 4 vCPUs (Intel Xeon).", "The learned potential PET-OMat, screening and relaxations of candidate slabs, 3 runs (at most 112 atoms): from 44 s (1 face) to 4.5 min (12 faces) on 16 vCPUs (AMD EPYC), summing to 6.8 min.", "r²SCAN relaxation in a fixed cell, 5 runs (cell with vacuum): from 84 s (39 atoms, 36 k-points, 4 steps) to 32 min (78 atoms, 24 k-points, 6 steps) on 16 vCPUs, summing to 68 min.", "r²SCAN single point, 10 runs: from 19 s (13 atoms, 1,053 k-points) to 3.7 min (78 atoms, 54 k-points, cell with vacuum) on 16 vCPUs, summing to 15 min.", "Together these used 24 vCPU-hours.", "These runs were for 5 cuts of its faces together."]}}